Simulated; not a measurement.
{"formula": "Y4PdSn8", "space_group": "Pmm2", "property": "orbital make-up of the electronic states", "method": {"name": "r²SCAN, with Löwdin's projections of the states", "program": "our DFT code", "known_error": "In our tests on 61 crystals, our DFT code and VASP agreed within 0.05 eV on a centre and 1 point on a share nine times in ten, but another choice of orbitals often changes a share by 10 to 60% of itself, and typically moves a centre by 0.1 eV, or by 0.3 for an early metal's d and 0.7 for a metal's p."}, "notes": ["Our DFT code projects the states on free atoms' orbitals, made orthogonal by Löwdin's method, and our own script averages over energy, so counts and shares are approximate.", "A shell's centre is the mean energy of the middle 80% of its filled states, over all its element's atoms, and its marks are the means around their 10% and 90% points. Its count includes its share of the bonds, so a formally empty shell has one too.", "Energies are from the Fermi level, and states are counted down to −12 eV, or −17 for Y 4d, Sn 5s and Sn 5p. A shell may have gaps between its marks, so its centre is a mean and needn't be a level. Weight in a distant band can pull a mark far out, and the centre too.", "Densities of states are of both spins, and are converged to about 5%, except beside narrow peaks and in dips. Those at the Fermi level are averaged over about 0.1 eV, so beside a steep edge they take in its tail.", "The rest of the states lies in shells that aren't named, such as most elements' outer s, or in no orbital, as between the atoms. Most metals' empty p shells aren't projected on, so their neighbours' counts and shares take in part of that weight.", "The d shell of Y is wide enough to take in part of the neighbours' states, so its weight in the filled states and at the Fermi level can be too high.", "These states are calculated without spin–orbit coupling, which would split Sn 5p."], "structure": {"cell": {"a": 4.352, "b": 4.39, "c": 17.416}, "sites": [["Y", "1a", 0, 0, 0], ["Y", "1b", 0, 0.5, 0.4837], ["Y", "1c", 0.5, 0, 0.1983], ["Y", "1d", 0.5, 0.5, 0.6986], ["Pd", "1a", 0, 0, 0.7744], ["Sn", "1a", 0, 0, 0.3432], ["Sn", "1a", 0, 0, 0.6274], ["Sn", "1b", 0, 0.5, 0.1609], ["Sn", "1b", 0, 0.5, 0.862], ["Sn", "1c", 0.5, 0, 0.5178], ["Sn", "1c", 0.5, 0, 0.8635], ["Sn", "1d", 0.5, 0.5, 0.047], ["Sn", "1d", 0.5, 0.5, 0.3374]], "relaxed_in": "r²SCAN", "starting_structure": "a calculated one from the Alexandria database"}, "values": {"filled_shells": {"Y 4d": {"electrons_per_atom": 2.2, "centre_eV": -2.14, "lower_mark_eV": -6.9, "upper_mark_eV": -0.4}, "Pd 4d": {"electrons_per_atom": 9.3, "centre_eV": -3.71, "lower_mark_eV": -5.1, "upper_mark_eV": -2.0}, "Sn 5s": {"electrons_per_atom": 1.4, "centre_eV": -7.38, "lower_mark_eV": -9.7, "upper_mark_eV": -3.0}, "Sn 5p": {"electrons_per_atom": 2.7, "centre_eV": -2.73, "lower_mark_eV": -6.9, "upper_mark_eV": -0.7}}, "states_at_the_fermi_level_per_eV_per_atom": 0.33, "mean_states_per_eV_per_atom_in_ranges_from_the_fermi_level": {"−1.5 to 0 eV": 0.58, "−0.3 to 0 eV": 0.38, "0 to 0.3 eV": 0.36, "0 to 1.5 eV": 0.36}, "shares_at_the_fermi_level_percent": {"Sn 5p": 46, "Y 4d": 41, "Sn 5s": 6, "Pd 4d": 4, "the rest": 3}, "states_at_the_fermi_level_per_eV_per_atom_of_its_element": {"Y 4d": 0.44, "Pd 4d": 0.17, "Sn 5s": 0.033, "Sn 5p": 0.25}}, "ground_state": {"method": "r²SCAN", "program": "our DFT code", "energy_above_hull_meV_per_atom": 26, "magnetic_order": "none"}, "notes_on_the_results": {"notes": ["Within 1.5 eV of the Fermi level the density of states, per eV and atom and averaged over about 0.1 eV, is highest (0.75) at the lower end of that range. Within 1.5 eV of the Fermi level it is lowest (0.24) at +0.85 eV."]}, "run_times": {"this_property": ["Our DFT code, r²SCAN single point with density of states (13 atoms, 192 k-points, 900-point k-mesh for the density of states): 1.9 min on 16 vCPUs (AMD EPYC)."]}}